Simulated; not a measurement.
{"formula": "CsDyZnTe3", "space_group": "Cmcm", "property": "an insulator's optical gap, which is its quasiparticle gap less the exciton's binding", "method": {"name": "G₀W₀ with the Wannier–Mott model, starting from the crystal as relaxed in r²SCAN+rVV10", "program": "dft", "as_run": ["Optical gap by G₀W₀, with the Wannier–Mott model in place of the Bethe–Salpeter equation, in the DFT code, from r²SCAN's states on its structure from r²SCAN+rVV10. Spin–orbit coupling, phonons and the ions' screening are left out."], "by_quantity": ["optical gap: G₀W₀ and the Wannier–Mott model, for the lowest exciton, which may be dark or indirect; with the binding by the Wannier–Mott model"], "in_general": "The lowest singlet exciton's binding energy is taken off G₀W₀'s gap from r²SCAN, which copper can make 1 eV too low. Spin–orbit coupling, phonons and the ions' screening are left out. The result missed 45 measured optical gaps above 3 eV by 0.4 eV on average, against HSE06's 0.8. It was 0.3 eV too high in d⁰ and f⁰ oxides under 5 eV, probably partly because our basis is incomplete, and averaged 0.3 too low above 5 eV. The DFT code calculates the quasiparticle levels and solves the equation. Our own scripts extrapolate both in k-points and basis, subtract the binding from the gap, and solve the Wannier–Mott model for an exciton that is too wide.", "caveats": ["No parameter was fitted to measurement, but r²SCAN is G₀W₀'s usual start here because it came nearest to measured gaps in tests, which may have included this crystal.", "Our PAW files hold the 4f electrons of Dy in the core, as those of a trivalent ion, so its 4f moments and levels are left out unless a method treats that shell by name."]}, "notes": ["Optical gap by G₀W₀, with the Wannier–Mott model in place of the Bethe–Salpeter equation, in the DFT code, from r²SCAN's states on its structure from r²SCAN+rVV10. Spin–orbit coupling, phonons and the ions' screening are left out.", "The 4f electrons of Dy are held in the core, so this is the gap between the other bands, and any 4f level inside it is missed. There is no harder PAW file with that core, so every run has the usual one for Dy. Spin–orbit coupling on Te can narrow the gap by tenths of an eV or more where its p or d states form a band edge, above all a degenerate one, and any change that the coupling has been found to make in this crystal's gap by another method is a guide to how much."], "caution": "Some of these results are doubtful; see the notes after them.", "values": {"optical_gap_by_G₀W₀_and_the_Wannier–Mott_model_in_eV": "2.6 (with the binding by the Wannier–Mott model)", "energy_of_the_lowest_direct_exciton_by_G₀W₀_and_the_Wannier–Mott_model_in_eV": 2.6, "excess_of_the_least_direct_gap_over_the_band_gap_by_G₀W₀_before_the_exciton_in_eV": 0, "binding_energy_of_the_exciton_that_the_optical_gap_counts_in_eV": "0.11 (by the Wannier–Mott model)", "band_gap_by_G₀W₀_before_the_exciton_in_eV": 2.71, "is_found_to_have_a_dark_or_weak_lowest_exciton_with_no_bright_line_within_0.4_eV_(counted_as_no_if_its_brightness_isn't_calculated)": false}, "structure": {"cell": {"a": 4.376, "b": 16.74, "c": 11.604}, "sites": [["Cs", "4c", 0, 0.2556, 0.25], ["Dy", "4a", 0, 0, 0], ["Zn", "4c", 0, 0.5402, 0.25], ["Te", "4c", 0, 0.9419, 0.25], ["Te", "8f", 0, 0.377, 0.557]], "relaxed_in": "r²SCAN+rVV10", "starting_structure": "a measured one from the Crystallography Open Database"}, "notes_on_the_results": {"notes": ["Band gap by G₀W₀: 2.71 eV, direct, at Γ. Other k-points, in another valley or along a flat band, lie so near an edge in energy that whether the gap is direct is too close to tell. Taken at face value, the conduction band is about as high at the zone-boundary point k = (0, 1, 0) as at Γ. Here k is in the reciprocal axes of the conventional cell.", "The exciton is too wide for the equation's k-meshes, so its binding there isn't settled. The Wannier–Mott model stands in, with r²SCAN's masses and an electronic permittivity of 6.13 by perturbation theory. It gives a binding energy of 0.11 eV. The model is solved variationally, with a hydrogen-like orbit that has its own radius along each axis, since a mean over directions would bind this exciton too weakly. The exciton's brightness isn't calculated.", "Optical gap: 2.60 eV, with a numerical error of about 0.08 eV."], "on_the_method": {"caveats": ["The exciton is too wide for the equation's k-meshes, so its binding there isn't settled. The Wannier–Mott model stands in, with r²SCAN's masses and an electronic permittivity of 6.13 by perturbation theory. It gives a binding energy of 0.11 eV."], "uncertainty_of_the_calculation": {"optical gap": "0.08 eV"}}}, "run_times": {"this_calculation": ["G₀W₀@r²SCAN quasiparticle energies with their ground state, 3 runs (12 atoms): from 46 s (4 k-points, 1,045 bands, 100 eV screening cutoff) to 2.1 min (4 k-points, 1,126 bands, 105 eV screening cutoff) on 4 vCPUs (Intel Xeon), summing to 4.6 min.", "G₀W₀@r²SCAN quasiparticle energies with their ground state, 2 runs (12 atoms): 99 s (24 k-points, 1,045 bands, 100 eV screening cutoff) and 2.2 min (4 k-points, 2,133 bands, 165 eV screening cutoff) on 16 vCPUs.", "G₀W₀@r²SCAN quasiparticle energies with their ground state (12 atoms, 4 k-points, 4,134 bands, 260 eV screening cutoff): 3.4 min on 60 vCPUs (AMD EPYC).", "r²SCAN+rVV10 single point with band energies (12 atoms, 24 k-points, bands at 10 k-points): 19 s on 4 vCPUs (Intel Xeon).", "r²SCAN single point, 2 runs (12 atoms): 17 s (24 k-points) and 77 s (120 k-points) on 4 vCPUs (Intel Xeon).", "r²SCAN single point with band energies, 2 runs (12 atoms): 7 s (24 k-points, bands at 49 k-points) and 18 s (120 k-points, bands at 53 k-points) on 16 vCPUs.", "r²SCAN single point with band energies, 2 runs (12 atoms): 25 s (24 k-points, bands at 8 k-points) and 32 s (120 k-points, bands at 15 k-points) on 4 vCPUs (Intel Xeon).", "r²SCAN DFPT permittivity and Born charges with their ground state (12 atoms, 81 k-points, 576-point k-mesh for the field's response in a reduced basis): 6.4 min on 16 vCPUs (Intel Xeon).", "BSE@r²SCAN singlet and triplet excitons with their ground state and RPA screening, 4 runs (12 atoms, 7 valence and 5 conduction bands, 341 empty bands in the screening, 50 eV screening cutoff): from 71 s (20 k-points) to 8.9 min (81 k-points) on 16 vCPUs (Intel Xeon), summing to 13 min.", "Together these used 10 vCPU-hours."]}}